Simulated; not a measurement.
{"molecule": "CHCl2Br", "what": "The cross section and rate for the ionisation of bromodichloromethane by electrons, with its polarisability, in the gas", "formula": "CHBrCl2", "about": "Each species is calculated as one molecule in vacuum, in its lowest form found. Molecules are chosen to fill series, and some have never been made.", "series": ["The ions of CCl2BrX, in the gas", "The ions of CHBrX2, in the gas", "The ions of CHCl2X, in the gas", "The ions of CHClₙBr, in the gas"], "method": {"structure": "The lowest form found of the neutral, a singlet, from starts that the learned potential OrbMol-v2 proposed. It was relaxed in ωB97X-D3(BJ), in PySCF.", "cross_section": "The binary-encounter-Bethe (BEB) model of Kim and Rudd (Phys. Rev. A 50, 3954), a formula with no fitted constant, on the binding and kinetic energies of Hartree–Fock orbitals from PySCF 2.15.1. Those are in def2-TZVP. The level with the largest share (94%) of the orbital that ωB97X-D3(BJ)'s ion lacks is moved to ωB97M-V's vertical ionisation energy, as is any that lies above that, and the others keep Hartree–Fock's energies, which are often too deep. The rates depend strongly on those levels, so they're rougher than the peak. It's the total over all the ions that a collision gives, but leaves out excitation followed by autoionisation. Orbitals of like energies are listed together. Atoms beyond Ne have that basis uncontracted, and SBKJC core potentials, after Huo and Kim (Chem. Phys. Lett. 319, 576). Ionisation from those cores is left out.", "on_G₀W₀'s_levels": "The same sum, on ωB97X-D3(BJ)'s orbitals in that basis, with their binding energies from PySCF's G₀W₀ (density-fitted, by analytic continuation), and with no level moved. Each estimates a band of the photoelectron spectrum, without spin–orbit coupling, though beyond about 20 eV a real band often breaks up into satellites. Levels that DFT puts deeper than 40 eV only keep DFT's energies, and are marked so. A level's make-up is Löwdin's, in the free atoms' orbitals.", "dipole_and_polarisability": "ωB97M-V without its VV10 term, in PySCF, with all electrons in x2c-TZVPPall and diffuse functions. The polarisability is the electronic part alone, from the dipole in small static fields."}, "checks_against_measurements": ["On 13 measured peak cross sections of main-group molecules (etchants, CO2 and halides of Si, Ga, Ge and Sn), BEB on Hartree–Fock's levels is off by a mean of 1.54 Å² (20.6%), and it misses the limits that were set beforehand (20% in values, 50% in their differences, and 85% of those with the right sign). Its mean signed error is -9.8%, and its largest is 3.71 Å². Its differences between related molecules are 38% off, and 10 of the 11 that are clearly not zero have the right sign. On those 13, BEB on G₀W₀'s levels is off by 22.7%, and misses the limits too. On 7 more (alcohols, oxides of nitrogen and C2H2), which are too few to judge, the two are off by 12.5% and 20.6%, or 16.1% and 19.5% with a rough value for SiMe4.", "The rates, and the cross sections away from the peak, aren't checked.", "On 240 measured photoelectron bands up to 20 eV, of 50 small closed-shell molecules with no metal (matched in order), G₀W₀ is off by a mean of 0.24 eV (1.6%) and at most 1.0 eV, which passes the limit of 3% that was set beforehand. On 58 measured first bands of closed shells, many with heavy atoms, G₀W₀ is off by a mean of 0.15 eV (1.3%) and at most 0.5 eV, which passes the limit of 3% that was set beforehand. Radicals' aren't checked.", "On 16 measured polarisabilities (of hydrides, halides, three metallocenes and OsO4), ωB97M-V is off by a mean of 0.31 Å³ (3.6%), which passes the limit of 6% that was set beforehand, as do its trends. Its mean signed error is -2.2%, and its largest is 0.93 Å³. Its differences between related molecules are 11% off, and 23 of the 23 that are clearly not zero have the right sign."], "vertical_ionisation_energy_eV": {"ωB97M-V": 10.82, "PBE0-D3(BJ)": 10.57, "r²SCAN-D4": 10.38, "B2GP-PLYP-D3(BJ)": 10.84, "CCSD(T)": 10.91}, "Hartree–Fock_orbitals_[binding_eV,kinetic_eV,electrons]": [[11.5, 21.5, 2, "moved to the ionisation energy"], [11.7, 20.1, 2], [12.3, 25.9, 2], [12.6, 25.5, 2], [13.4, 23.6, 4], [16.5, 23.3, 2], [16.9, 26.4, 2], [18.3, 25.3, 2], [23.6, 29.5, 2], [29.0, 15.1, 2], [30.3, 16.2, 2], [33.4, 20.2, 2], [310.9, 436.3, 2]], "BEB_cross_section_Å²": {"12 eV": 0.196, "15 eV": 1.64, "20 eV": 4.43, "30 eV": 8.28, "50 eV": 11.4, "70 eV": 11.9, "100 eV": 11.4, "200 eV": 8.82, "500 eV": 5.05, "1000 eV": 3.03}, "its_peak": {"eV": 70, "Å²": 11.9}, "BEB_rate_coefficient_for_Maxwellian_electrons_m³_per_s": {"kT = 2 eV": {"value": 2.2e-16, "with_the_methods'_highest_and_lowest_ionisation_energies": [2.1e-16, 2.4e-16]}, "kT = 3 eV": {"value": 2.1e-15, "with_the_methods'_highest_and_lowest_ionisation_energies": [2.1e-15, 2.3e-15]}, "kT = 5 eV": {"value": 1.5e-14, "with_the_methods'_highest_and_lowest_ionisation_energies": [1.5e-14, 1.6e-14]}, "kT = 10 eV": {"value": 8.2e-14, "with_the_methods'_highest_and_lowest_ionisation_energies": [8.2e-14, 8.4e-14]}}, "on_G₀W₀'s_levels": {"G₀W₀_levels_[binding_eV,kinetic_eV,electrons,make-up]": [[11.1, 21.4, 4, "78% Br 4p, 20% Cl 3p"], [11.9, 25.7, 4, "83% Cl 3p"], [12.6, 23.3, 4, "84% Cl 3p"], [15.6, 24.0, 2, "31% Cl 3p, 29% C 2p"], [16.0, 26.9, 2, "58% Cl 3p, 26% C 2p"], [17.0, 25.5, 2, "42% C 2p, 30% Cl 3p"], [21.2, 30.2, 2, "24% Cl 3s, 22% C 2s"], [25.3, 15.2, 2, "65% Br 4s"], [25.6, 16.4, 2, "80% Cl 3s"], [28.7, 20.8, 2, "45% Cl 3s, 31% C 2s"], [284.5, 435.9, 2, "100% C 1s", "DFT's"]], "BEB_cross_section_Å²": {"12 eV": 0.266, "15 eV": 2.05, "20 eV": 5.18, "30 eV": 9.4, "50 eV": 12.7, "70 eV": 13.1, "100 eV": 12.5, "200 eV": 9.57, "500 eV": 5.45, "1000 eV": 3.26}, "its_peak": {"eV": 68, "Å²": 13.1}, "BEB_rate_coefficient_for_Maxwellian_electrons_m³_per_s": {"kT = 2 eV": 2.7e-16, "kT = 3 eV": 2.6e-15, "kT = 5 eV": 1.8e-14, "kT = 10 eV": 9.4e-14}, "agreement": "Its first level, at 10.96 eV, is 1% above ωB97M-V's vertical ionisation energy without its spin–orbit shift. Its peak is 10% above that on Hartree–Fock's levels, and its rate at kT = 3 eV is 22% above theirs."}, "in_ωB97M-V": {"dipole_moment_D": 0.98, "mean_polarisability_Å³": 9.54}, "atoms_in_ωB97X-D3(BJ)_Å": "C 0.000 0.000 0.000; H 0.259 -1.051 0.047; Cl 0.062 0.508 -1.678; Cl 1.152 0.893 0.977; Br -1.781 0.171 0.704", "run_times": ["ωB97X-D3(BJ) relaxations of a neutral species, with its vibrations, and its single points in four functionals and with spin–orbit coupling, and its ions at that structure, its Hartree–Fock orbitals and its dipole in small fields, in PySCF (5 atoms): 321 s on 4 vCPUs (AMD EPYC).", "ωB97X-D3(BJ) single points of a neutral and its cation, with the neutral's Hartree–Fock orbitals and G0W0 levels, in PySCF (5 atoms): 48 s on 4 vCPUs (AMD EPYC)."]}